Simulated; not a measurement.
{"step": "SiH3Cl* → SiH3* + Cl*", "covered_by": "C6H6*, 3 in the cell, or 1.7 a nm²", "abbreviations": {"C6H6": "benzene, C6H6"}, "face": "C54-TiSi₂(111)", "about": "Part of a network of reactions for the thermal atomic layer deposition of TiSi2 on itself. The slab was cut from the crystal at rev-vdW-DF2's lattice (a = 4.805, b = 8.267, c = 8.541 Å), and is 6.9 Å thick, with its lowest 42% of atoms held and Si outermost. In rev-vdW-DF2 it had the lowest surface energy of 26 endings of 9 low-index faces that aren't polar, each in its smallest cell, at chemical potentials midway between those of the film's equilibria with its two neighbouring solids. In rev-vdW-DF2's tests of this slab with Cl, CO and an adatom, a finer k-mesh than the energies' moved an energy of adsorption by up to 0.01 eV (1.1%), a wider cell (where the site was the same) by 0.006 eV (0.5%), and more held layers by 0.04 eV (3.5%), where the percentages are of those energies' mean size. The film is taken to be this form of the crystal, though it may grow in another, or be amorphous.", "method": "Plane-wave PAW DFT in our DFT code. rev-vdW-DF2 made the structures and vibrations, from starts that learned potentials proposed, and r²SCAN+rVV10, optB88-vdW and RPBE are single points on those structures. optB88-vdW is close kin to rev-vdW-DF2, so their agreement shows little. RPBE has no dispersion, so it binds large fragments too weakly, to the slab and to each other. A star marks what is adsorbed. Energies are electronic, with no zero-point energy unless they say so. PET-MAD ran with D3 dispersion. The slab is Ti32Si64, with its lowest 40 atoms held, in a cell of 1.82 nm² by 25 Å, with a dipole correction. Its k-mesh is 2×2 shifted for structures and 2×2 shifted for energies, which are extrapolated from a Gaussian smearing of 0.2 eV. Each energy had a search for lower electronic states. rev-vdW-DF2's also tested for a magnet, and the other methods have spin only where it found one. In a bond or a structure the slab's atoms are marked (s) and the layer's (l), and z is from the slab's highest atom under the layer alone. Atoms count as bonded within 1.22 times the sum of their covalent radii plus 0.1 Å, and hollows of different stacking aren't told apart. Wavenumbers are with the slab held still, so by the reduced mass the stretch of a bond to one of its atoms is too low, by up to about half where that atom is much the lighter. The layer is held still too, so the stretch of a heavy atom's bond to one of its light atoms can be several times too low. The layer's copies are spectators, and whatever the equation names is added to them. Every structure has that same count, which stay whole on the slab but are arranged anew, and its energy is taken against the layer alone, as its own search arranged it, which needn't be the lowest way. What is added can squeeze the spectators into the rest of a small cell, which can cost more than on a wide face at this coverage. Only a metal atom that is added, bare or in a complex, may bond to spectators, and not if one of its ligands is their like. Any other bond to one counts as another species, and so as another step. Whether such a layer would form, or last at a process's temperature, isn't tested here. Each reactant and product is at its lowest found, in a cell of its own with the whole layer. But SiH3Cl* was sought by landing the free molecule, so a lower form may lie behind a barrier. A path may pass through such a form, and the values still count from the given one.", "the_layer_alone_in_rev-vdW-DF2": {"copies_by_their_bonds": {"no bond to the slab": 3}}, "search": "The learned potential PET-MAD began 18 scans and 40 guesses with the bonds half made, tried tops in 80 further arrangements of the spectators, and refined the lowest. DFT tried 4 of its lowest paths, and a lower one may exist. Moves between sites, of the spectators too, are taken to be faster than the step.", "known_errors": ["Against 15 barriers of small molecules on Ru, Rh, Ir and NiAl, derived from measurements (three are those of functionals that match molecular beams, one of them RPBE), the mean absolute error was 0.41 eV (46% of the mean size) in rev-vdW-DF2, 0.50 (55%) in r²SCAN+rVV10, 0.35 (39%) in optB88-vdW and 0.16 (18%) in RPBE. On average rev-vdW-DF2 put the 7 from the gas 0.56 eV (77%) too low, the 5 splittings on the surface 0.29 eV (31%) too low and the 3 recombinations 0.28 eV (22%) too high. In rev-vdW-DF2, 29 differences between them of over 0.2 eV (0.87 on average) were 58% off, and 86% had the right sign. So rev-vdW-DF2 missed our pass mark (0.2 eV and 25%, with differences under 50% off and 85% right in sign). RPBE met it. Trends between faces are barely tested. No measured case had a halogen, a precursor or a large ligand, or was on Mo or a silicide.", "That check is of clean faces. Among spectators only two values were checked, water's binding among O on Ru and CO's barrier to burning among O on Rh (with 0.44 of a layer, against the measured 0.5), and the mean absolute error was 0.18 eV (20% of the mean size) in rev-vdW-DF2, 0.33 (37%) in r²SCAN+rVV10, 0.18 (21%) in optB88-vdW and 0.27 (30%) in RPBE. These are too few for a pass.", "A lower arrangement may exist. A fragment that is no step's reactant has seldom had such a start.", "Of 161 random states and tops on covered faces, a search twice as long from another seed found one lower by over 0.1 eV for 29 (18%), by 1.12 eV at most, and only a higher one for 25. It found one for 1 of the 2 that had none.", "In 14 random cases with no spin in the narrower cells, VASP's r²SCAN+rVV10 gave the saddles' heights over their two ends within 0.008 eV of this program's on average (1.0% of their mean size), and 0.04 eV at worst."], "outcome": "On the lowest proposed path DFT couldn't converge this step's saddle, so the barrier is only an estimate, which may be too high or too low. The top is no stationary point: DFT relaxed it with its reacting coordinates held where PET-MAD's path was highest, and with springs on any other bond within the adsorbate that was about to part. ", "top_above_the_free_molecule_eV": {"clean": {"rev-vdW-DF2": -0.07, "r²SCAN+rVV10": -0.06, "optB88-vdW": 0.02, "RPBE": 0.63}}, "top_above_the_products_eV": {"clean": {"rev-vdW-DF2": 0.59, "r²SCAN+rVV10": 0.62, "optB88-vdW": 0.63, "RPBE": 0.59}}, "reaction_energy_eV": {"covered": {"rev-vdW-DF2": -0.27, "r²SCAN+rVV10": -0.22, "optB88-vdW": -0.27, "RPBE": -0.26, "range": "0.05 eV, 20% of their mean size (0.05 eV without RPBE)", "signs": "agree"}}, "entrance": "PET-MAD pressed the molecule through the layer onto the slab and lifted it off in several ways, and DFT relaxed only the highest point of the lowest one or two, with the height of its centre held and springs that keep its bonds from stretching far, which can raise it. A point whose layer then moved by over 0.8 Å is passed over, so the easiest way in may be lower. It lay 5.3 Å from the slab, and at -0.21 eV against the free molecule in rev-vdW-DF2. So no clear barrier over the gas was seen, but the potential may hide one further in. The layer moved by up to 0.5 Å in that relaxation, so a point further in may lie higher.", "in_rev-vdW-DF2": {"apart": {"SiH3Cl*": "Si to 1 Si and 1 Ti; H to 1 Ti", "Cl*": "Cl to 1 Si and 1 Ti", "SiH3*": "Si to 1 Si and 1 Ti; H to 1 Ti"}, "at_the_top": {"bonds_to_the_slab_Å": {"Si1–Ti(s)": [2.59], "Si1–Si(s)": [2.6, 2.73], "H3–Ti(s)": [1.82], "Cl5–Si(s)": [2.58]}, "own_bonds_Å": {"Si1–H2": 1.5, "Si1–H3": 1.77, "Si1–H4": 1.51, "Si1–Cl5": 2.44}, "bader_charge_e": -0.65, "bader_charges_e": {"Si1": 1.73, "H2": -0.64, "H3": -0.46, "H4": -0.64, "Cl5": -0.66}, "work_function_eV": {"the_layer_alone": 4.35, "with_it": 4.61}, "wavenumbers_cm-1": "60i 71 122 149 202 242 341 517 615 741 834 938 1457 2044 2067", "to_the_nearest_spectators_Å": ["Cl5–H(l) 2.98", "Cl5–H(l) 3.19", "Si1–H(l) 3.35"], "structure_Å": "Si1 0.00 0.00 1.36; H2 1.42 -0.43 1.60; H3 -1.53 0.71 0.83; H4 -0.79 -0.67 2.45; Cl5 0.51 2.05 2.59; Ti(s) -0.98 0.79 -0.91; Si(s) -0.28 -1.60 -0.67; Si(s) 1.16 2.11 0.09; H(l) -2.26 1.21 3.31; H(l) 0.15 5.15 3.22; H(l) 1.22 -2.43 3.30"}}, "notes": ["Some of the clean face's values are from a cell of another width.", "In RPBE the reactant lies above the free molecule at this structure, so barriers and rates from that state mean little there."], "doubts": ["Some of these results are doubtful; see the notes after them."], "notes_on_the_results": {"doubts": ["SiH3Cl* has a pose 0.17 eV lower in rev-vdW-DF2 that counts as broken, though its Si–H distance is only 2.01 Å, so its energy depends on where a bond is taken to end.", "In rev-vdW-DF2 4 of 6 starts of SiH3Cl* didn't stay as they were. The lowest of those became SiH2Cl* + H*, 0.17 eV below the given state, which may be short-lived."]}, "run_times": ["a search for a fragment's layers with the learned potential PET-MAD (192 atoms): 5,663 s on 16 vCPUs (AMD EPYC).", "anneals by molecular dynamics, and relaxations with a learned potential, and not DFT (132 atoms): 143 s on one shared H100.", "relaxations with a learned potential, and not DFT (132 atoms): 3 s on one shared H100.", "rev-vdW-DF2 relaxation of a slab in our DFT code, 4 runs (132 atoms): 192 to 464 s each on 16 vCPUs (AMD EPYC).", "rev-vdW-DF2 single point on a slab in our DFT code, with a search for lower electronic states, 3 runs (132 to 137 atoms): 32 to 344 s each on 16 vCPUs (AMD EPYC, Intel Xeon).", "a search for a fragment's poses with the learned potential PET-MAD (101 atoms): 320 s on 16 vCPUs (AMD EPYC).", "a search for a step's saddles with the learned potential PET-MAD, 2 runs (101 to 137 atoms): 1,141 to 4,172 s each on 16 vCPUs (AMD EPYC, Intel Xeon).", "a search for a fragment's poses among spectators with the learned potential PET-MAD (137 atoms): 1,177 s on 16 vCPUs (AMD EPYC).", "rev-vdW-DF2 search for a saddle and its ends in our DFT code, with the learned potential PET-MAD choosing the steps (137 atoms): 2,893 s on 16 vCPUs (AMD EPYC).", "r²SCAN+rVV10 single point on a slab in our DFT code, with a search for lower electronic states, 2 runs (132 to 137 atoms): 161 to 198 s each on 16 vCPUs (AMD EPYC, Intel Xeon).", "optB88-vdW single point on a slab in our DFT code, with a search for lower electronic states, 2 runs (132 to 137 atoms): 49 to 52 s each on 16 vCPUs (AMD EPYC).", "RPBE single point on a slab in our DFT code, with a search for lower electronic states, 2 runs (132 to 137 atoms): 46 to 50 s each on 16 vCPUs (AMD EPYC, Intel Xeon).", "rev-vdW-DF2 force constants of an adsorbate by finite differences in our DFT code (137 atoms): 966 s on 16 vCPUs (Intel Xeon)."]}